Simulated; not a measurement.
{"formula": "USbAs", "space_group": "P4/nmm", "property": "altermagnetism and spin splitting", "method": {"name": "r²SCAN", "program": "dft", "known_error": "Its classing of a given order agreed with a second analysis for all 137 antiferromagnets in our tests, so it is as sure as the calculated order and structure."}, "notes": ["In the calculated order, spins are opposed in half of the U–U pairs at 4.16 Å and in half at 4.50 Å. The real crystal's pattern can be another.", "The values leave out spin–orbit coupling.", "The remaining notes are on the crystal's structure and ground state.", "A partly filled 5f shell has several states in r²SCAN, and a calculation can end in one that is up to 0.1 eV per atom above the lowest, with another gap and another ranking of the magnetic orders. In our tests, r²SCAN's volumes for metals with moments on uranium ran from 4% too small to 7% too large.", "The moments on uranium are the spins alone, without the orbital moment, which opposes the spin and is usually as large or larger. The real moments on uranium, and their order, may be quite different, and in many such metals they vanish.", "DFT can miss strong correlation in the 5f bands of uranium, so the real states at the Fermi level may be quite different.", "r²SCAN can give a metal moments that are too large, or that the real one lacks, and can choose the wrong order."], "caution": "The crystal's structure or ground state is in some doubt; see the notes after the results.", "structure": {"origin_choice": 2, "cell": {"a": 4.16, "c": 8.615}, "sites": [["U", "2c", 0.25, 0.25, 0.3025], ["Sb", "2a", 0.75, 0.25, 0], ["As", "2c", 0.25, 0.25, 0.6398]], "relaxed_in": "r²SCAN", "starting_structure": "a measured one from the Crystallography Open Database"}, "values": {"is_altermagnet": false, "largest_spin_moment_within_a_sphere_μB": 2.11}, "ground_state": {"method": "r²SCAN", "program": "dft", "energy_above_hull_meV_per_atom": 23, "magnetic_order": "antiferromagnetic"}, "notes_on_the_results": {"notes": ["It isn't an altermagnet, since a translation takes one spin's atoms to the other's, which makes the two spins' bands the same at every k-point. None of the orders that were searched is one.", "The remaining notes are on the crystal's structure and ground state.", "In its magnetic order, a distortion strains the crystal by up to 0.8% and shifts atoms by up to 0.05 Å, which is averaged out in the structure that is given."]}}